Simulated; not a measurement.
{"formula": "Ca3TaN3", "space_group": "Cmcm", "property": "large polarons", "method": {"name": "r²SCAN, by Fröhlich's model and Feynman's solution of it, from the band masses, the Born charges and the vibrations at Γ", "program": "dft", "known_error": "In our tests on six simple semiconductors and halides, the electrons' coupling lay within 20% of the value that follows from measurements in five (listed by Devreese, arXiv:cond-mat/0004497) and was half of it in CuCl (whose measured phonon we took from memory), and holes, edges of d or f bands and compounds of Pb, Bi or Po weren't tested."}, "notes": ["Spin–orbit coupling is left out. Where an edge is made of the levels of Ta, other than s levels, it can change that carrier's mass severalfold, and the other values change with the mass.", "Masses are in electron masses, at the polar phonons' energy from each band edge, and α is the Fröhlich coupling. The model leaves out short-range forces, which can trap a carrier whatever its α.", "Here k is in the reciprocal vectors of the cell that is given."], "caution": "Some of these results are doubtful; see the notes after them.", "structure": {"cell": {"a": 8.738, "b": 10.627, "c": 5.146}, "sites": [["Ca", "4c", 0, 0.107, 0.25], ["Ca", "8g", 0.2194, 0.3889, 0.25], ["Ta", "4c", 0, 0.6918, 0.25], ["N", "4c", 0, 0.874, 0.25], ["N", "8g", 0.2032, 0.6174, 0.25]], "relaxed_in": "r²SCAN", "starting_structure": "a calculated one, made by putting other elements into a structure from the Materials Project or the Crystallography Open Database and relaxing it with the learned potential PET-OMat"}, "values": {"electron_frohlich_coupling": 1.39, "electron_polaron_binding_meV": 68, "electron_polaron_mass_m_e": 0.76, "hole_frohlich_coupling": 2.06, "hole_polaron_binding_meV": 103, "hole_polaron_mass_m_e": null, "mean_longitudinal_polar_phonon_meV": 46}, "ground_state": {"method": "r²SCAN", "program": "dft", "energy_above_hull_meV_per_atom": 17, "magnetic_order": "none"}, "notes_on_the_results": {"notes": ["ε∞ is 8.70 and ε₀ is 18.1, and 1/ε∞ − 1/ε₀, as a mean over directions, is 0.0689. The longitudinal polar modes that screen most lie between 28 and 93 meV. One mean stands for them only roughly.", "Electrons, at a point near k = (0.07, 0, 0.48): the conductivity mass is 0.55, and α uses ⟨√m⟩² = 1.0. Summed over the polar modes, α is 1.39, and with a mean phonon of 48 meV the length √(ħ/2mω) is 8.7 Å. The polaron is bound by 67.6 meV, and its mass is 0.76. With the band's anisotropy, the coupling adds to the polaron's mass, to first order, as α = 1.70 would in a round band. By direction and band, the masses run from about 0.31 to 3.6 or more, so one mass stands for them only roughly. Another valley at a point near k = (0.33, 0, 0), 0.13 eV further from the gap, is left out.", "Holes, at a point near k = (0.07, 0, 0.48): the conductivity mass is 0.79, and α uses ⟨√m⟩² = 2.1. Summed over the polar modes, α is 2.06, and with a mean phonon of 49 meV the length √(ħ/2mω) is 6.2 Å. The polaron is bound by 103 meV, and its mass is 1.6. With the band's anisotropy, the coupling adds to the polaron's mass, to first order, as α = 3.59 would in a round band. By direction and band, the masses run from about 0.37 to 16 or more, so one mass stands for them only roughly. The conductivity mass and the polaron's mass are unsure, since they depend on how the band is interpolated and averaged between the calculated directions. So the polaron's mass counts as no value. By another interpolation of the bands, summed over the whole zone with any other valleys, the conductivity mass is about 0.65 or less instead.", "Each band within 0.12 eV of an edge is calculated out to 0.4 Å⁻¹ from it, and interpolated smoothly between the calculated directions. The conductivity mass is from the carriers' mean squared speed in those bands, by Boltzmann's weights. Their kT is set to two fifths of the phonons' energy, so that a parabolic band's current would be carried at that energy.", "For the coupling and the range of masses, a band is taken as a parabola in each direction, which understates α and the polaron's mass where it flattens further out. Where it doesn't reach the phonons' energy, the parabola is fitted where it comes nearest to that, and is rough. In the coupling, a split-off band counts by its Boltzmann factor at 300 K, or is left out if it's over 0.04 eV away and flat in some direction. A polaron's mass is the conductivity mass times the factor that Feynman's whole solution gives for the ellipsoid that best fits its band.", "With so narrow a calculated gap, ε∞ and a light band's mass can be far off, and the polarons' values with them.", "The remaining notes are on the crystal's structure and ground state.", "At its size, the gap in r²SCAN is typically 20 to 40% too narrow, by our tests, and can be under half the real one."]}, "run_times": {"this_property": ["r²SCAN DFPT Γ-point phonons, permittivity and Born charges with their ground state (14 atoms, 90 k-points, 250-point k-mesh for the density and further k-points of its own for the field's response): 94 s on 16 vCPUs (AMD EPYC).", "r²SCAN single point with band energies (14 atoms, 48 k-points, bands at 197 k-points): 9 s on 16 vCPUs (AMD EPYC).", "r²SCAN single point with band energies, 4 runs (14 atoms, 48 k-points): from 12 s (bands at 1 k-point) to 12 s (bands at 7 k-points) on 4 vCPUs (Intel Xeon), summing to 48 s.", "r²SCAN single point with band energies (14 atoms, 48 k-points, bands at 379 k-points): 60 s on 4 vCPUs (Intel Xeon).", "Together these used 35 vCPU-minutes."]}}